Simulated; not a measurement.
{"formula": "Ni5SnP", "space_group": "P4/mmm", "property": "Mössbauer parameters", "of": {"nucleus": "119Sn"}, "method": {"name": "r²SCAN", "program": "dft", "known_error": "In our tests its isomer shifts missed 27 measured ones by 0.12 mm/s on average, and its splittings were typically a quarter off, and too large for tin(II)."}, "notes": ["The parameters are for atoms at rest. Velocities are for the γ ray of 23.87 keV. The splitting has the sign of eQVzz, for the excited level's tabulated quadrupole moment Q of −132 mb (Stone, IAEA, INDC(NDS)-0833, 2021).", "The isomer shift is against CaSnO₃ or SnO₂, from the density at the nucleus by a straight line that is fitted to the measured shifts of 27 sites. How well it ranks similar crystals hasn't been tested.", "Spin–orbit coupling is left out, which can move the gradients at and beside Sn. In our tests it moved some heavy elements' by next to nothing, and Bi's in Bi₂Se₃ by over half."], "values": {"sites": {"Sn": {"isomer_shift_mm_per_s": 1.29, "quadrupole_splitting_mm_per_s": -0.01, "Vzz_1e21_V_per_m2": 0.147, "asymmetry": 0, "Vzz_axis": "along c"}}}, "structure": {"cell": {"a": 3.666, "c": 6.32}, "sites": [["Ni", "1a", 0, 0, 0], ["Ni", "4i", 0, 0.5, 0.2988], ["Sn", "1c", 0.5, 0.5, 0], ["P", "1b", 0, 0, 0.5]], "relaxed_in": "r²SCAN", "starting_structure": "a calculated one, made by putting other elements into a structure from the Materials Project or the Crystallography Open Database and relaxing it with the learned potential PET-OMat"}, "ground_state": {"method": "r²SCAN", "program": "dft", "energy_above_hull_meV_per_atom": 0, "magnetic_order": "none"}, "notes_on_the_results": {"notes": ["By Löwdin's projections, Sn's valence shell holds 1.43 s and 3.17 p electrons, of which the p orbital along the axis of Vzz holds 1.09 electrons, and the two across it 1.04 each on average. These counts move charge from anions to cations, so they compare only between sites with like neighbours, and to about 0.03 electron. In our tests an imbalance of under 0.2 electron followed the gradient poorly. In a few test crystals an s electron was worth about +3.6 mm/s of shift, and a p electron −0.4."]}, "run_times": {"this_property": ["r²SCAN single point with electric field gradients (7 atoms, 4,356 k-points): 16 s on 16 vCPUs (AMD EPYC).", "r²SCAN single point with electric field gradients (7 atoms, 2,016 k-points): 30 s on 4 vCPUs (AMD EPYC).", "r²SCAN single point (7 atoms, 980 k-points): 21 s on 4 vCPUs (AMD EPYC).", "Together these used 7.7 vCPU-minutes."]}}